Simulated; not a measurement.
{"step": "CF3C(O)2CHC(CF3)O* → CHC(CF3)O* + CF3C(O)O*", "face": "Rh(211)", "about": "Part of a network of reactions for the thermal atomic layer deposition of Rh on itself. The slab was cut from the crystal at rev-vdW-DF2's lattice (a = 3.811 Å), and is 8.4 Å thick, with its lowest 50% of atoms held. It has (111) terraces three atoms wide, between (100) steps. In rev-vdW-DF2's tests of this slab with Cl, CO and an adatom, a finer k-mesh than the energies' moved an energy of adsorption by up to 0.02 eV (1.3%), a wider cell (where the site was the same) by 0.006 eV (0.4%), and more held layers by 0.03 eV (1.7%), where the percentages are of those energies' mean size. The clean slab has no moment in rev-vdW-DF2, but r²SCAN+rVV10 has a magnetic state that is 2 meV an atom lower, which isn't used.", "method": "Plane-wave PAW DFT in our DFT code. rev-vdW-DF2 made the structures and vibrations, from starts that learned potentials proposed, and r²SCAN+rVV10, optB88-vdW and RPBE are single points on those structures. optB88-vdW is close kin to rev-vdW-DF2, so their agreement shows little, and RPBE has no dispersion, so it binds large fragments too weakly. A star marks what is adsorbed. Each fragment is alone in its cell on a clean face, where a film that grows is crowded and rough. Energies are electronic, with no zero-point energy unless they say so. The slab is Rh120, with its lowest 60 atoms held, in a cell of 1.78 nm² by 25 Å, with a dipole correction. Its k-mesh is 2×2 shifted for structures and 2×2 shifted for energies, which are extrapolated from a Gaussian smearing of 0.2 eV. Each energy had a search for lower electronic states. rev-vdW-DF2's also tested for a magnet, and the other methods have spin only where it found one. Wavenumbers are with the slab held still, so by the reduced mass the stretch of a bond to one of its atoms is too low, by up to about half where that atom is much the lighter. Reactants and products are each at their lowest found, and apart, from runs that aren't among those timed here. Atoms count as bonded within 1.22 times the sum of their covalent radii plus 0.1 Å, and hollows of different stacking aren't told apart.", "search": "The learned potential PET-MAD began 18 scans and 40 guesses with the bonds half made, and refined the lowest, which it also tried at 24 other places. Another learned potential climbed from 32 copies of the lowest tops. DFT tried 4 of the lowest paths, and a lower one may exist. Moves between sites and conformers are taken to be faster than the step. One calculator jumped between all these structures, which is the likely cause of any warning on its trajectory's energy.", "known_errors": ["Against 15 barriers of small molecules on Ru, Rh, Ir and NiAl, derived from measurements (three are those of functionals that match molecular beams, one of them RPBE), the mean absolute error was 0.41 eV (46% of the mean size) in rev-vdW-DF2, 0.50 (55%) in r²SCAN+rVV10, 0.35 (39%) in optB88-vdW and 0.16 (18%) in RPBE. On average rev-vdW-DF2 put the 7 from the gas 0.56 eV (77%) too low, the 5 splittings on the surface 0.29 eV (31%) too low and the 3 recombinations 0.28 eV (22%) too high. In rev-vdW-DF2, 29 differences between them of over 0.2 eV (0.87 on average) were 58% off, and 86% had the right sign. So rev-vdW-DF2 missed our pass mark (0.2 eV and 25%, with differences under 50% off and 85% right in sign). RPBE met it. Trends between faces are barely tested. No measured case had a halogen, a precursor or a large ligand, or was on Mo or a silicide.", "A random 162 steps were searched again on PET-MAD alone, about three times as hard and from another seed. In rev-vdW-DF2 its top was over 0.1 eV lower (about 14% of a typical barrier) in 24, and that much higher in 11. Only 10 of the lower ones were converged saddles that lead to the products, and those were at most 0.5 eV lower.", "As a test of the program alone, VASP made r²SCAN+rVV10 single points on the same structures for 1099 steps of smaller fragments without spin. Its barriers differed from our DFT code's by a mean 0.004 eV (0.6% of their mean size), and by at most 0.03."], "outcome": "The top is a saddle that was converged on DFT's forces, with a negative curvature along its mode. DFT relaxations from its two sides gave the structures before and after it. Those could stop at 0.05 eV/Å, so either may be a shelf and no true minimum.", "top_above_the_reactants_eV": {"rev-vdW-DF2": 0.53, "r²SCAN+rVV10": 0.78, "optB88-vdW": 0.41, "RPBE": -0.1, "range": "0.88 eV, 193% of their mean size (0.37 eV without RPBE)"}, "reaction_energy_eV": {"rev-vdW-DF2": -1.03, "r²SCAN+rVV10": -0.85, "optB88-vdW": -1.04, "RPBE": -2.1, "range": "1.25 eV, 100% of their mean size (0.19 eV without RPBE)", "signs": "agree"}, "rates": {"about": "By transition-state theory, at kT/h over the highest in free energy of the top and the two sides, with no tunnelling, diffusion or count of equivalent paths. Where two fragments meet, a constant is per site, and is to be multiplied by both coverages. The adsorbate's atoms vibrate harmonically on a rigid slab, with imaginary modes and those under 50 cm⁻¹ raised to that, which understates the entropy of what is loosely bound.", "°C": [200, 300, 400], "forward": {"rev-vdW-DF2_zero_point_change_to_the_top_eV": -0.02, "rev-vdW-DF2_prefactor_over_the_top_at_300_°C_per_s": "2.9e+13", "log10_rate_constant_per_s": {"rev-vdW-DF2": [7.9, 8.9, 9.7], "r²SCAN+rVV10": [5.3, 6.8, 7.8], "optB88-vdW": [9.3, 10.0, 10.6], "RPBE": [13.0, 13.1, 13.1], "range": [7.7, 6.3, 5.3], "range_without_RPBE": [4.0, 3.2, 2.8]}}, "backward": {"rev-vdW-DF2_zero_point_change_to_the_top_eV": -0.01, "rev-vdW-DF2_prefactor_over_the_top_at_300_°C_per_s": "3.2e+11", "log10_rate_constant_per_s": {"rev-vdW-DF2": [-5.1, -2.2, -0.2], "r²SCAN+rVV10": [-5.7, -2.7, -0.6], "optB88-vdW": [-3.8, -1.2, 0.7], "RPBE": [-11.4, -7.5, -4.7], "range": [7.6, 6.3, 5.4], "range_without_RPBE": [1.9, 1.5, 1.3]}}}, "in_rev-vdW-DF2": {"apart": {"CF3C(O)2CHC(CF3)O*": "O to 2 Rh (×3); C to 1 Rh (×2)", "CHC(CF3)O*": "C to 2 Rh; C to 1 Rh; O to 1 Rh", "CF3C(O)O*": "O to 1 Rh (×2)"}, "along_the_path": {"before": {"eV_against_the_top_on_the_structures_mesh": -0.15, "parting_C3–C5_Å": 1.61, "bonded": "O to 1 Rh (×3); C to 1 Rh"}, "top": {"eV_against_the_top_on_the_structures_mesh": 0.0, "parting_C3–C5_Å": 1.97, "bonded": "O to 1 Rh (×3); C to 1 Rh"}, "after": {"eV_against_the_top_on_the_structures_mesh": -1.33, "parting_C3–C5_Å": 4.37, "bonded": "O to 1 Rh (×3); C to 2 Rh"}}, "at_the_top": {"bonds_to_the_slab_Å": {"O1–Rh(s)": [2.08], "C3–Rh(s)": [2.07], "O6–Rh(s)": [1.99], "O7–Rh(s)": [1.98]}, "own_bonds_Å": {"O1–C2": 1.27, "C2–C3": 1.42, "C5–O6": 1.32, "C5–O7": 1.32, "C5–C8": 1.56, "C8–F9": 1.35, "C8–F10": 1.35, "C8–F11": 1.35, "C2–C12": 1.54, "C12–F13": 1.34, "C12–F14": 1.34, "C12–F15": 1.39}, "bader_charge_e": -1.24, "bader_charges_e": {"O1": -1.03, "C2": 0.78, "C3": -0.17, "C5": 1.35, "O6": -1.01, "O7": -1.01, "C8": 1.78, "F9": -0.63, "F10": -0.63, "F11": -0.62, "C12": 1.73, "F13": -0.63, "F14": -0.61, "F15": -0.63}, "work_function_eV": {"clean": 5.14, "with_it": 5.71}, "d_band_centre_of_the_bonded_atoms_when_clean_eV": -1.74, "largest_move_of_a_slab_atom_Å": 0.16, "wavenumbers_cm-1": "391i 45 50 58 66 80 107 115 127 157 175 185 200 256 266 318 335 360 466 481 500 502 510 524 596 608 620 680 687 698 785 793 903 956 1048 1070 1109 1121 1149 1164 1179 1226 1288 1413 3038", "structure_Å": "O1 0.00 0.00 1.31; C2 -0.08 -1.17 1.81; C3 0.69 -2.30 1.44; H4 0.38 -3.25 1.87; C5 2.45 -2.08 2.32; O6 2.86 -0.87 1.97; O7 3.10 -3.17 1.93; C8 2.19 -2.16 3.85; F9 1.43 -1.13 4.28; F10 1.58 -3.31 4.19; F11 3.37 -2.11 4.50; C12 -1.14 -1.25 2.93; F13 -1.09 -2.39 3.63; F14 -1.09 -0.21 3.77; F15 -2.41 -1.21 2.36; Rh(s) 0.67 0.27 -0.64; Rh(s) 1.21 -2.38 -0.56; Rh(s) 3.15 -0.56 0.03; Rh(s) 3.65 -3.30 0.03"}}, "notes": ["Whatever has over nine atoms other than H is in a wider cell than the rest. Each energy is taken against its own cell's clean slab.", "In RPBE the top lies below the reactants or the products, so the barrier is only the rise to the higher of those."], "run_times": ["a search for a fragment's poses with the learned potential PET-MAD (135 atoms): 1,376 s on 16 vCPUs (AMD EPYC).", "a search for a step's saddles with the learned potential PET-MAD (135 atoms): 2,790 s on 16 vCPUs (AMD EPYC).", "rev-vdW-DF2 search for a saddle and its ends in our DFT code, with the learned potential PET-MAD choosing the steps, 2 runs (135 atoms): 3,555 to 4,551 s each on 16 vCPUs (AMD EPYC, Intel Xeon).", "rev-vdW-DF2 relaxation of a slab in our DFT code (120 atoms): 124 s on 16 vCPUs (AMD EPYC).", "rev-vdW-DF2 single point on a slab in our DFT code, with a search for lower electronic states, 3 runs (120 to 135 atoms): 351 to 1,720 s each on 16 vCPUs (Intel Xeon).", "r²SCAN+rVV10 single point on a slab in our DFT code, with a search for lower electronic states, 2 runs (120 to 135 atoms): 295 to 357 s each on 16 vCPUs (AMD EPYC).", "optB88-vdW single point on a slab in our DFT code, with a search for lower electronic states, 2 runs (120 to 135 atoms): 85 to 128 s each on 16 vCPUs (AMD EPYC).", "RPBE single point on a slab in our DFT code, with a search for lower electronic states, 2 runs (120 to 135 atoms): 86 to 174 s each on 16 vCPUs (AMD EPYC, Intel Xeon).", "searches for saddles and their ends with a learned potential, and not DFT (135 atoms): 35 s on one shared H100.", "rev-vdW-DF2 force constants of an adsorbate by finite differences in our DFT code, 3 runs (135 atoms): 1,780 to 6,079 s each on 16 vCPUs (AMD EPYC, Intel Xeon)."]}